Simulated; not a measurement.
{"formula": "Ni3Pd3Sn2", "space_group": "Pmmm", "property": "Mössbauer parameters", "of": {"nucleus": "119Sn"}, "method": {"name": "r²SCAN", "program": "dft", "known_error": "In our tests its isomer shifts missed 27 measured ones by 0.12 mm/s on average, and its splittings were typically a quarter off, and too large for tin(II)."}, "notes": ["The parameters are for atoms at rest. Velocities are for the γ ray of 23.87 keV. The splitting has the sign of eQVzz, for the excited level's tabulated quadrupole moment Q of −132 mb (Stone, IAEA, INDC(NDS)-0833, 2021).", "The isomer shift is against CaSnO₃ or SnO₂, from the density at the nucleus by a straight line that is fitted to the measured shifts of 27 sites. How well it ranks similar crystals hasn't been tested.", "Spin–orbit coupling is left out, which can move the gradients at and beside Sn. In our tests it moved some heavy elements' by next to nothing, and Bi's in Bi₂Se₃ by over half."], "values": {"sites": {"Sn": {"isomer_shift_mm_per_s": 1.54, "quadrupole_splitting_mm_per_s": 0.05, "Vzz_1e21_V_per_m2": -0.57, "asymmetry": 0.78, "Vzz_axis": "along b"}}}, "structure": {"cell": {"a": 3.877, "b": 3.882, "c": 7.628}, "sites": [["Ni", "1a", 0, 0, 0], ["Ni", "1c", 0, 0, 0.5], ["Ni", "1f", 0.5, 0.5, 0], ["Pd", "1h", 0.5, 0.5, 0.5], ["Pd", "2r", 0, 0.5, 0.2392], ["Sn", "2s", 0.5, 0, 0.2425]], "relaxed_in": "r²SCAN", "starting_structure": "a guess, made by putting other elements into another crystal's structure, and relaxing or resizing it with learned potentials"}, "ground_state": {"method": "r²SCAN", "program": "dft", "energy_above_hull_meV_per_atom": 63, "magnetic_order": "none"}, "notes_on_the_results": {"notes": ["By Löwdin's projections, Sn's valence shell holds 1.45 s and 2.77 p electrons, of which the p orbital along the axis of Vzz holds 0.92 electrons, and the two across it 0.93 each on average. These counts move charge from anions to cations, so they compare only between sites with like neighbours, and to about 0.03 electron. In our tests an imbalance of under 0.2 electron followed the gradient poorly. In a few test crystals an s electron was worth about +3.6 mm/s of shift, and a p electron −0.4."]}, "run_times": {"this_property": ["r²SCAN single point with electric field gradients, 2 runs (8 atoms): 21 s (1,584 k-points) and 35 s (3,468 k-points) on 16 vCPUs (AMD EPYC).", "r²SCAN single point (8 atoms, 800 k-points): 62 s on 4 vCPUs (AMD EPYC).", "Together these used 19 vCPU-minutes."]}}